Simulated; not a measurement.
{"formula": "Ti2PtGa", "space_group": "P4/mmm", "property": "optical response and colour of a metal", "method": {"name": "r²SCAN", "program": "dft", "known_error": "In our tests on 21 metals, its reflectance near 633 nm missed the measured one by 4 percentage points in the median, but by 19 to 28 in copper, TiN and AuAl₂, and in an earlier test by 38 in VN."}, "notes": ["The spectrum is that of independent particles, without local fields or spin–orbit coupling. The free electrons' damping isn't calculated, but taken as 0.1 eV. The transitions between bands are smeared by 0.1 eV, and their lifetimes, which would smooth peaks and dips, are left out.", "A reflectance is a flat surface's at normal incidence, and the colour is that of its mirror reflection in daylight. They and ε are means over polarisations. The film is free-standing and has that mean ε, and the sunlight is AM1.5G. The sphere is far smaller than the wavelength, and a value for a range is a mean over photon energy.", "These are the figures of the magnetic order that is given, and can change much with that order. The plasma energy and colour can be far off if the moments are false.", "The lowest plasmon is taken as the first energy at which ε₁ rises through zero with an ε₂ under 2, or under 5 if that zero is sharp. The strongest peak of energy loss can lie far higher. Over 8 eV ε₁ often grazes zero, so the plasmon can be many eV wide, and another zero could have counted. Its energy hasn't been tested against measurement.", "The remaining notes are on the crystal's structure and ground state.", "r²SCAN can give a metal moments that are too large, or that the real one lacks, and can choose the wrong order."], "values": {"unscreened_plasma_energy_of_free_electrons_eV": 4.6, "least_unscreened_plasma_energy_over_polarisations_eV": 3.6, "polarisation_of_plasmon_and_onset": "across c", "lowest_plasmon_eV": 15.11, "interband_onset_eV": null, "reflectance_percent": {"450 nm": 45, "550 nm": 52, "633 nm": 54, "650 nm": 55}, "permittivity_at_633_nm": {"ε1": -2.0, "ε2": 17}, "interband_ε2": {"0.5 eV": 81, "0.75 eV": 48, "1 eV": 33, "1.25 eV": 27, "1.5 eV": 22, "2 eV": 17, "3 eV": 14, "5 eV": 11}, "plasmonic_quality_−ε1/ε2_at_633_nm": 0.11, "colour_CIELAB": {"L*": 77, "a*": 0, "b*": 6, "C*": 6}, "sunlight_absorbed_by_an_opaque_piece_percent": 40, "daylight_through_a_10_nm_film_percent": 28, "width_of_hyperbolic_range_eV": 0.0, "absorption_of_a_small_sphere_in_water_um2_per_um3": {"400 to 700 nm": 17, "700 to 1350 nm": 5.5}, "mean_interband_ε2_from_800_to_2500_nm": 39}, "structure": {"cell": {"a": 3.957, "c": 3.966}, "sites": [["Ti", "2e", 0, 0.5, 0.5], ["Pt", "1a", 0, 0, 0], ["Ga", "1c", 0.5, 0.5, 0]], "relaxed_in": "r²SCAN", "starting_structure": "a calculated one from the Alexandria database"}, "ground_state": {"method": "r²SCAN", "program": "dft", "energy_above_hull_meV_per_atom": 10, "magnetic_order": "antiferromagnetic"}, "notes_on_the_results": {"notes": ["The free electrons' plasma energy is 4.60 eV (5.0 across c and 3.6 along c). The plasmon is given for light polarised across c, where the crystal conducts best. That polarisation's ε₁ first rises through zero at 2.48 eV, but with an ε₂ of 15 that is too damped to count as a plasmon. The lowest zero that is sharp, or has little loss, is the plasmon at 15.11 eV.", "Up to 8 eV, the mean ε₂ of the transitions between bands has a local peak of 12 at 5.7 eV. For light polarised across c, the ε₂ of the transitions between bands is already over 1 at 0.3 eV, the lowest energy that is looked at, so no onset is given. A clear window, in which it stays under 1 just above the plasmon, is looked for only where the plasmon lies under 5 eV.", "The absorption of a small sphere of it in water has no strong, clear peak between 0.5 and 5 eV, but rises to 35 μm² per μm³ by 5 eV. The sphere's plasmon needs ε₁ near −3.5 and a small ε₂.", "From 5.07 eV to 5.89 eV, ε₁ is negative for one polarisation and positive for another, and that is the widest of several such stretches. But to count as hyperbolic it has to be larger in size than ε₂ in both, and no such range is 0.05 eV wide. Within that stretch it comes nearest at 5.67 eV, where ε is −3.0 + 12i across c and 3.4 + 13i along c."]}, "run_times": {"this_property": ["r²SCAN single point with independent-particle optics (8 atoms, 1,728 k-points, 126 bands, k·p interpolation between the k-points, spin-polarised): 95 s on 16 vCPUs (AMD EPYC)."]}}